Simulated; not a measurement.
{"formula": "Na3Dy2BiTe6", "space_group": "C2/m", "property": "band gap", "method": {"name": "HSE06, without phonons or spin–orbit coupling, but for the values that name the coupling", "program": "Our DFT code (and our DFT code for the ground state's spin–orbit coupling)", "known_error": "In our tests on 56 compounds of Tl, Pb or Bi, HSE06 without spin–orbit coupling missed the measured gap by 0.5 eV on average, and was usually too wide."}, "notes": ["HSE06's band edges were sought on its k-mesh, at points where the ground state's bands lie at or near their edges, and where its own levels pointed to a narrower gap. So a place that symmetry doesn't fix is usually taken from those bands, and is only rough.", "Real 4f levels can lie within the gap, and absorb light below it.", "In our tests on 16 gaps under 4 eV, HSE06 with the coupling was 0.2 eV narrower than measured on average, and it can be 1 eV narrower in an ionic crystal.", "Coordinates of k are in the reciprocal axes of the conventional cell.", "The remaining notes are on the crystal's structure and ground state.", "Dy is calculated as trivalent, with its 4f electrons held in the core, so their moment and levels are left out. Its PAW file is pslibrary's, regenerated with an added f projector that was set by agreement with VASP."], "values": {"band_gap_eV": 2.51, "gap_type": "indirect", "valence_top_at": "near k = (0.09, 0, −0.13)", "conduction_bottom_at": "zone-boundary point k = (0, 1, 0)", "least_direct_gap_eV": 2.67, "least_direct_gap_at": "zone-boundary point k = (0, 1, 0)", "band_gap_with_spin_orbit_eV": 1.82, "least_direct_gap_with_spin_orbit_eV": 1.83}, "structure": {"cell": {"a": 7.657, "b": 13.26, "c": 7.856, "beta": 108.94}, "sites": [["Na", "2a", 0, 0, 0], ["Na", "4g", 0, 0.338, 0], ["Dy", "4h", 0, 0.1674, 0.5], ["Bi", "2d", 0, 0.5, 0.5], ["Te", "4i", 0.2403, 0, 0.735], ["Te", "8j", 0.2479, 0.3313, 0.737]], "relaxed_in": "r²SCAN+rVV10", "starting_structure": "a calculated one from the Alexandria database"}, "ground_state": {"method": "r²SCAN+rVV10", "program": "Our DFT code, and our DFT code for spin–orbit coupling", "energy_above_hull_meV_per_atom": 5, "band_gap_eV": 2.15, "band_gap_with_spin_orbit_eV": 1.47, "magnetic_order_without_4f_moments": "none"}, "notes_on_the_results": {"notes": ["The gap with spin–orbit coupling is HSE06's, less the 0.69 eV that the coupling takes from the gap in r²SCAN+rVV10 on this structure. That is only an estimate. The least direct gap with it is estimated in the same way. HSE06 itself wasn't run with the coupling, which the build that ran it can't add with 4f electrons in the core.", "The remaining notes are on the crystal's structure and ground state.", "The earlier builds can't add it with PAW files that hold 4f electrons in the core. The two runs' gaps are 1.46 eV with the coupling and 2.14 eV without it, and the gap that is given adds that change to the ground state's own."]}, "run_times": {"this_property": ["Our DFT code, HSE06 single point with band energies (12 atoms, 3×3×3 k-mesh, bands at 8 k-points): 5.2 min on 16 vCPUs (Intel Xeon)."]}}